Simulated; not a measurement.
{"formula": "Pb2Ti3O8", "space_group": "C2/m", "property": "point defect", "of": {"defect": "interstitial H"}, "method": {"name": "HSE06 supercell at one k-point, with the atoms held where r²SCAN+rVV10 left them after a search in PBEsol, and corrected for its size", "program": "VASP 6.6.1, with our DFT code for the band gap and the permittivities, and pydefect 0.10.1 for the correction", "known_error": "Hydrogen's levels were 0.09 eV from measured ones on average in eight semiconductors."}, "notes": ["Charges from +1 to −1 were calculated, in a supercell of 65 atoms whose images lie 9.7 Å apart. There, at one mean-value k-point, away from Γ, VASP relaxed eleven defect structures with PBEsol, and then, with r²SCAN+rVV10, the best at each charge that the defect held. A relaxation stops, often at its first step in the second functional, once it is predicted to gain under 4 meV more in the first or 8 meV in the second, and that gain is counted. One that runs out of steps may have up to 50 meV left. The size correction (after Kumagai and Oba) uses a static permittivity of 27 to 83 by axis.", "Only its likeliest places were calculated, so a lower one may have been missed. Only the nearest neighbours are listed, so longer bonds may be left out.", "The remaining notes are on the crystal's structure and ground state.", "The gap in r²SCAN+rVV10 is typically 20 to 30% too narrow, by our tests."], "caution": "Some of these results are doubtful; see the notes after them.", "values": {"host_band_gap_eV": 2.81, "stable_charges": [1, 0, -1], "transition_levels": [{"charges": "+1/0", "above_valence_band_eV": 2.47, "below_conduction_band_eV": 0.34}, {"charges": "0/-1", "above_valence_band_eV": 2.66, "below_conduction_band_eV": 0.16}]}, "structure": {"cell": {"a": 12.214, "b": 5.999, "c": 5.133, "beta": 109.71}, "sites": [["Pb", "4i", 0.2933, 0, 0.8368], ["Ti", "2a", 0, 0, 0], ["Ti", "4h", 0, 0.2591, 0.5], ["O", "4i", 0.0874, 0, 0.3974], ["O", "4i", 0.4022, 0, 0.5365], ["O", "8j", 0.0905, 0.2273, 0.8908]], "relaxed_in": "r²SCAN+rVV10", "starting_structure": "a calculated one, made by putting other elements into a structure from the Materials Project or the Crystallography Open Database and relaxing it with the learned potential PET-OMat"}, "ground_state": {"method": "r²SCAN+rVV10", "program": "our DFT code", "energy_above_hull_meV_per_atom": 39, "magnetic_order": "none"}, "notes_on_the_results": {"notes": ["VASP then ran HSE06 on three of the defect's structures and on the perfect cell, with the atoms held. Those are the states that were stable in r²SCAN or might become so, and the hybrid hasn't tested any other charge. The valence-band top is the perfect cell's highest level, moved by r²SCAN's step from its k-point to the true top, and the gap of 2.8 eV is HSE06's by our DFT code. These values leave out spin–orbit coupling, which narrows the ground state's gap by 0.06 eV.", "As the Fermi level rises through the gap, the defect's charge goes from +1 to 0, then −1. (+1/0) lies 2.47 eV above the valence-band top and 0.34 eV below the conduction-band bottom. (0/−1) lies 2.66 eV above the valence-band top and 0.16 eV below the conduction-band bottom.", "Counting from the valence-band top, the study from r²SCAN+rVV10's energies, in the same gap, has (+1/−1) at 2.33 eV.", "At a charge of +1, it has 1 O at 0.97 Å. At a charge of 0, with one unpaired electron and 83% of the atoms' spin on two Ti, it has 1 O at 0.97 Å. At a charge of −1, it has 2 Pb at 2.07 to 2.21 Å and 2 O at 2.41 to 2.47 Å.", "The charge 0 is stable by only 0.09 eV, which is within this method's error, so it may not be stable at all. In such a compound of Pb and Ti, HSE06's gap may be too wide as well as too narrow, and the levels' depths err with it."]}, "run_times": {"this_property": ["Our DFT code, r²SCAN single point, 2 runs (13 atoms): 8 s (60 k-points) and 14 s (240 k-points) on 4 vCPUs (Intel Xeon 6975P-C).", "Our DFT code, r²SCAN single point with band energies, 3 runs (13 atoms): from 10 s (60 k-points, bands at 10 k-points) to 32 s (60 k-points, bands at 116 k-points) on 4 vCPUs, summing to 56 s.", "Our DFT code, HSE06 single point (13 atoms, 60 k-points): 39 s on 16 vCPUs (AMD EPYC).", "Our DFT code, r²SCAN DFPT Γ-point phonons, permittivity and Born charges with their ground state (13 atoms, 84 k-points, further k-points of its own for the field's response): 1.9 min on 4 vCPUs (Intel Xeon Platinum 8488C).", "pydefect, finite-size charge corrections, 19 runs: 2 to 4 s each on 4 vCPUs (AMD EPYC), summing to 48 s.", "Its runs, timed or not, include those on the perfect crystal, and the semilocal search for the defect's structures."]}}